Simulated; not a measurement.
{"formula": "Sr2CoMoO6", "space_group": "Fm-3m", "property": "Bader charges", "method": {"name": "r²SCAN+U (U = 2.3 eV on Co and 2.7 eV on Mo), with Bader's analysis of the density", "program": "our DFT code", "known_error": "In our tests on over 100 crystals, our DFT code's and VASP's mean charges of an element differed by 0.01 e in the median, and by about 0.3 e at most, in perchlorates, where our DFT code's match a calculation with all the electrons."}, "notes": ["A Bader charge is not an oxidation state: in a salt it's usually smaller, and in an alloy it also counts how the atoms share the space.", "Our own script averages the atoms' charges, and gives any maximum of the density on a bond between two like atoms of a non-metal or metalloid to those atoms.", "The remaining notes are on the crystal's structure and ground state.", "In our tests on oxides, the gap in r²SCAN with a U missed measured ones by 0.5 eV on average, and was about as often too wide as too narrow.", "r²SCAN+U can choose the wrong magnetic order, or give one to a crystal that really has none."], "caution": "The crystal's structure or ground state is in some doubt; see the notes after the results.", "structure": {"cell": {"a": 7.918}, "sites": [["Sr", "8c", 0.25, 0.25, 0.25], ["Co", "4a", 0, 0, 0], ["Mo", "4b", 0.5, 0.5, 0.5], ["O", "24e", 0.259, 0, 0]], "relaxed_in": "r²SCAN+U (U = 2.3 eV on Co and 2.7 eV on Mo)", "starting_structure": "a calculated one from the Materials Project"}, "values": {"mean_charges_e": {"Sr": 1.65, "Co": 1.46, "Mo": 2.89, "O": -1.28}, "mean_basin_volumes_Å3": {"Sr": 16.1, "Co": 8.4, "Mo": 8.1, "O": 12.6}}, "ground_state": {"method": "r²SCAN+U", "program": "our DFT code", "energy_above_hull_meV_per_atom": 9, "magnetic_order": "antiferromagnetic"}, "notes_on_the_results": {"notes": ["The remaining notes are on the crystal's structure and ground state.", "The crystal lies 9 meV per atom above another structure of this formula, one from the Materials Project in space group I4/m."]}, "run_times": {"this_property": ["Our DFT code, r²SCAN+U single point with Bader charges (20 atoms, 200 k-points, spin-polarised): 36 s on 16 vCPUs (AMD EPYC)."]}}